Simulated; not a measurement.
{"formula": "La2OBr3", "space_group": "C2/m", "property": "refractive index and optical absorption", "method": {"name": "r²SCAN+rVV10 by independent particles, moved to HSE06's gap, without excitons, local fields, phonons or spin–orbit coupling", "program": "dft", "known_error": "In our tests on 54 crystals with direct gaps over 1.2 eV, it missed the refractive index measured below the gap by 3% on average, while Abbe numbers were about a quarter too high, and absorption near the edge was often only half the measured."}, "notes": ["r²SCAN+rVV10 misplaces the f levels of La, so the transitions from or to them are unreliable.", "The onsets share the error of HSE06's gap. In our tests on 150 semiconductors to which it gave 1 to 4 eV, HSE06 missed the measured gap by 0.3 eV on average, and was up to about 1 eV too narrow in ionic ones.", "Coordinates of k are in the reciprocal axes of the conventional cell.", "The remaining notes are on the crystal's structure and ground state.", "The gap of a halide in r²SCAN+rVV10 is typically 25 to 35% too narrow, by our tests."], "caution": "The crystal's structure or ground state is in some doubt; see the notes after the results.", "structure": {"cell": {"a": 16.632, "b": 4.18, "c": 10.998, "beta": 118.24}, "sites": [["La", "4i", 0.0849, 0, 0.4506], ["La", "4i", 0.3684, 0, 0.2148], ["O", "4i", 0.0799, 0, 0.6675], ["Br", "4i", 0.1591, 0, 0.0139], ["Br", "4i", 0.2659, 0, 0.3811], ["Br", "4i", 0.4477, 0, 0.7742]], "relaxed_in": "r²SCAN+rVV10", "starting_structure": "a calculated one from the Open Quantum Materials Database"}, "values": {"refractive_index_at_long_wavelengths": 2.34, "electronic_permittivity": 5.49, "refractive_index_at_589_nm": 2.48, "refractive_index_at_589_nm_by_polarisation": {"nearly perpendicular to the ab plane": 2.43, "at 7° from a": 1.87, "along b": 3.32}, "birefringence_at_long_wavelengths": 0.119, "birefringence_at_589_nm": 1.453, "abbe_number": null, "onset_of_direct_absorption_at_1_per_μm_eV": 1.54, "onset_above_band_gap_eV": 0.06, "onset_of_direct_absorption_at_10_per_μm_eV": 1.6, "direct_absorption_at_589_nm_per_μm": 21, "efficiency_of_an_ideal_solar_cell_0.5_μm_thick_by_direct_absorption_percent": 29.7}, "ground_state": {"method": "r²SCAN+rVV10", "program": "dft", "energy_above_hull_meV_per_atom": 25, "magnetic_order": "none"}, "notes_on_the_results": {"notes": ["Every transition is moved up by 0.32 eV, which makes the least direct gap 1.54 eV, as in HSE06. The band gap in HSE06 is 1.48 eV, and without phonons nothing is absorbed between the two.", "The transition across r²SCAN+rVV10's least direct gap, at the zone-boundary point k = (0, 0, 0.5), is weak: its Kane energy 2|p|²/m is 0.43 eV, as a mean over polarisations. No transition at that point up to 3.0 eV higher has a mean Kane energy of 1 eV. But absorption is strong just above that gap, so the transition across the least direct gap doesn't describe the edge.", "Some polarisation reaches 1 per μm at 1.54 eV, and at 1.63 eV all of them do, a spread of 0.10 eV. The first polarisation lies at 22° from a and the last along b, 90° apart.", "Up to 9 eV, the mean ε₂, smoothed by 0.1 eV, has peaks of 4.6 at 1.7 eV, 4.4 at 2.1 eV and 2.9 at 3.3 eV.", "Light of 589 nm lies above the direct gap, so the index there is the real part of a complex one, which we haven't tested and which can change fast with the wavelength. The mean index doesn't rise from 656 nm to 486, where it is 2.56 and 1.86, so it has no Abbe number.", "Sunlight (AM1.5G) offers 29.8 mA/cm² above the band gap of 1.48 eV, of which a film 500 nm thick on a mirror, with no reflection at its front, absorbs 27.3 by direct transitions. With only the radiative loss of a perfect absorber with that gap, a film's efficiency would be 29.7%.", "The remaining notes are on the crystal's structure and ground state.", "The crystal's strongest bonds, judged by their lengths, formed layers before its relaxation, and now form a three-dimensional network."]}, "run_times": {"this_property": ["HSE06 single point with band energies (12 atoms, 54 k-points, bands at 5 k-points): 31 s on 16 vCPUs (Intel Xeon).", "r²SCAN+rVV10 single point with independent-particle optics (12 atoms, 54 k-points, 158 bands, k·p interpolation between the k-points): 2.2 min on 4 vCPUs (Intel Xeon).", "r²SCAN+rVV10 single point with independent-particle optics (12 atoms, 54 k-points, 1 k-point for the optics, 67 empty bands): 46 s on 4 vCPUs (Intel Xeon).", "Together these used 20 vCPU-minutes."]}}